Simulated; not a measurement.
{"formula": "IrPtB", "space_group": "P2_1/m", "property": "optical response and colour of a metal", "method": {"name": "r²SCAN", "program": "dft", "known_error": "In our tests on 21 metals, its reflectance near 633 nm missed the measured one by 4 percentage points in the median, but by 19 to 28 in copper, TiN and AuAl₂, and in an earlier test by 38 in VN."}, "notes": ["The spectrum is that of independent particles, without local fields or spin–orbit coupling. The free electrons' damping isn't calculated, but taken as 0.1 eV. The transitions between bands are smeared by 0.1 eV, and their lifetimes, which would smooth peaks and dips, are left out.", "A reflectance is a flat surface's at normal incidence, and the colour is that of its mirror reflection in daylight. They and ε are means over polarisations. The film is free-standing and has that mean ε, and the sunlight is AM1.5G. The sphere is far smaller than the wavelength, and a value for a range is a mean over photon energy.", "The lowest plasmon is taken as the first energy at which ε₁ rises through zero with an ε₂ under 2, or under 5 if that zero is sharp."], "caution": "The crystal's structure or ground state is in some doubt; see the notes after the results.", "structure": {"cell": {"a": 4.752, "b": 2.834, "c": 5.682, "beta": 90.1}, "sites": [["Ir", "2e", 0.243, 0.25, 0.4973], ["Pt", "2e", 0.2451, 0.25, 0.9999], ["B", "2e", 0.5902, 0.25, 0.2588]], "relaxed_in": "r²SCAN", "starting_structure": "a calculated one from the Alexandria database"}, "values": {"unscreened_plasma_energy_of_free_electrons_eV": 7.05, "least_unscreened_plasma_energy_over_polarisations_eV": 6.33, "polarisation_of_plasmon_and_onset": "in the direction in which the crystal conducts best", "lowest_plasmon_eV": null, "interband_onset_eV": null, "reflectance_percent": {"450 nm": 49, "550 nm": 59, "633 nm": 66, "650 nm": 66}, "permittivity_at_633_nm": {"ε1": -9.4, "ε2": 17}, "interband_ε2": {"0.5 eV": 67, "0.75 eV": 46, "1 eV": 31, "1.25 eV": 21, "1.5 eV": 19, "2 eV": 16, "3 eV": 10, "5 eV": 10}, "plasmonic_quality_−ε1/ε2_at_633_nm": 0.55, "colour_CIELAB": {"L*": 82, "a*": 2, "b*": 10, "C*": 10}, "sunlight_absorbed_by_an_opaque_piece_percent": 32, "daylight_through_a_10_nm_film_percent": 28, "width_of_hyperbolic_range_eV": 0.0, "absorption_of_a_small_sphere_in_water_um2_per_um3": {"400 to 700 nm": 20, "700 to 1350 nm": 4.0}, "mean_interband_ε2_from_800_to_2500_nm": 34}, "ground_state": {"method": "r²SCAN", "program": "dft", "energy_above_hull_meV_per_atom": 62, "magnetic_order": "none"}, "notes_on_the_results": {"notes": ["The free electrons' plasma energy is 7.05 eV (8.0 along b, 6.7 at 6° from a and 6.3 nearly perpendicular to the ab plane). The plasmon is given for light polarised in the direction in which the crystal conducts best. That polarisation's ε₁ first rises through zero at 3.59 eV, but with an ε₂ of 8.7 that is too damped to count as a plasmon. That polarisation has no plasmon up to 24 eV.", "For light polarised in the direction in which the crystal conducts best, the ε₂ of the transitions between bands is already over 1 at 0.3 eV, the lowest energy that is looked at, so no onset is given.", "At 633 nm, depending on the polarisation, the reflectance runs from 61 to 69%, a contrast of 8 points.", "The absorption of a small sphere of it in water has no strong, clear peak between 0.5 and 5 eV, but rises to 44 μm² per μm³ by 5 eV. The sphere's plasmon needs ε₁ near −3.5 and a small ε₂.", "From 2.86 eV to 8 eV, the highest that is looked at, ε₁ is negative for one polarisation and positive for another. But to count as hyperbolic it has to be larger in size than ε₂ in both, and no such range is 0.05 eV wide. Within that stretch it comes nearest at 4.00 eV, where ε is −2.1 + 11i nearly perpendicular to the ab plane and 3.0 + 10i at 3° from a.", "The remaining notes are on the crystal's structure and ground state.", "The crystal lies 62 meV per atom above another structure of this formula, one from our own calculations in space group Fddd."]}, "run_times": {"this_property": ["r²SCAN single point with independent-particle optics (6 atoms, 770 k-points, 385-point k-mesh for the optics, 85 bands, k·p interpolation between the k-points): 82 s on 4 vCPUs (Intel Xeon)."]}}